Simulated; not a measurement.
{"formula": "SrMnBr4", "space_group": "Cccm", "property": "band gap", "method": {"name": "HSE06, without phonons or spin–orbit coupling", "program": "dft"}, "notes": ["Whether the gap is direct is judged in the zone of the magnetic cell, which is twice as large as the crystal's primitive cell and folds its bands.", "Excitations within a partly filled d shell can absorb light far below this gap.", "The remaining notes are on the crystal's structure and ground state.", "r²SCAN+U+rVV10 can choose the wrong magnetic order, or give one to a crystal that really has none."], "caution": "The crystal's structure or ground state is in some doubt; see the notes after the results.", "structure": {"cell": {"a": 8.916, "b": 11.74, "c": 7.951}, "sites": [["Sr", "4e", 0.25, 0.25, 0], ["Mn", "4a", 0, 0, 0.25], ["Br", "8h", 0, 0.23, 0.25], ["Br", "8l", 0.2109, -0.0064, 0]], "relaxed_in": "r²SCAN+U+rVV10 (U = 1.7 eV on Mn)", "starting_structure": "a calculated one from the Alexandria database"}, "values": {"band_gap_eV": 4.61, "gap_type": "direct", "least_direct_gap_eV": 4.61, "sizes_of_the_largest_moments_within_atomic_spheres_μB": {"Mn": 4.58}}, "ground_state": {"method": "r²SCAN+U+rVV10", "program": "dft", "energy_above_hull_meV_per_atom": 71, "band_gap_eV": 3.96, "magnetic_order": "antiferromagnetic", "kind_of_order_is_decided_in_this_method": false}, "notes_on_the_results": {"notes": ["The remaining notes are on the crystal's structure and ground state.", "The magnetic order is undecided, since the lowest states are too close to rank with confidence.", "The gap depends on the order: in r²SCAN+U+rVV10 and on the same k-points, another state, with a net moment of 5.0 μB per formula unit, has a gap that is 0.08 eV narrower."], "on_the_method": {"known_error": "We have no test on such salts of divalent manganese, and in our tests on ten ionic halides without moments, to which it gave 4 to 6 eV, HSE06 was 1.1 to 2.6 eV narrower than the measured band gap."}}, "run_times": {"this_property": ["HSE06 single point with band energies (24 atoms, 8 k-points, bands at 5 k-points, spin-polarised): 43 s on 32 vCPUs (Intel Xeon)."]}}